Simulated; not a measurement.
{"formula": "Cu2Co(AsO4)2", "space_group": "P-1", "property": "altermagnetism and spin splitting", "method": {"name": "r²SCAN+U (U = 3 eV on Cu and 2.3 eV on Co)", "program": "dft", "known_error": "Its classing of a given order agreed with a second analysis for all 137 antiferromagnets in our tests, so it is as sure as the calculated order and structure."}, "notes": ["In the calculated order, spins are opposed in all of the Cu–Cu pairs at 3.02 Å and in all of the Co–Cu pairs at 3.26 Å. The real crystal's pattern can be another.", "The remaining notes are on the crystal's structure and ground state.", "In our tests on ten oxides and oxychlorides of divalent Cu, the gap in r²SCAN with a U missed measured ones by 0.4 eV on average, and was from 1.0 too narrow to 0.4 too wide.", "r²SCAN+U can choose the wrong magnetic order, or give one to a crystal that really has none.", "Where Cu is beyond divalent, the gap and the moments can be false: r²SCAN with a U gave both to LaCuO₃, whose films are paramagnetic metals (Wang et al., arXiv:2504.07369, 2025)."], "structure": {"cell": {"a": 5.115, "b": 5.421, "c": 6.342, "alpha": 71.51, "beta": 86.19, "gamma": 67.83}, "sites": [["Cu", "2i", 0.2753, 0.2148, 0.3222], ["Co", "1a", 0, 0, 0], ["As", "2i", 0.3583, 0.363, 0.778], ["O", "2i", 0.1354, 0.6879, 0.6494], ["O", "2i", 0.2298, 0.2147, 0.0219], ["O", "2i", 0.3194, 0.6388, 0.176], ["O", "2i", 0.3706, 0.1396, 0.6332]], "relaxed_in": "r²SCAN+U (U = 3 eV on Cu and 2.3 eV on Co)", "starting_structure": "a calculated one from the Open Quantum Materials Database"}, "values": {"is_altermagnet": false, "largest_spin_moment_within_a_sphere_μB": 2.55}, "ground_state": {"method": "r²SCAN+U", "program": "dft", "energy_above_hull_meV_per_atom": 30, "magnetic_order": "antiferromagnetic"}, "notes_on_the_results": {"notes": ["It isn't an altermagnet, since a translation takes one spin's atoms to the other's, which makes the two spins' bands the same at every k-point. None of the orders that were searched is one."]}}